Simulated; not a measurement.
{"formula": "CsTlCeBr6", "space_group": "P-31c", "property": "effective masses", "method": {"name": "r²SCAN+rVV10 without spin–orbit coupling or phonons, as the bare bands' conductivity masses, averaged over each edge's carriers at 300 K", "program": "The DFT code and BoltzTraP2 26.3.1"}, "notes": ["A carrier's mass is the harmonic mean over directions.", "The distance to the next band is the least at one k-point, among the states within 0.1 eV of the edge.", "A density-of-states mass gives the effective density of states at 300 K, and can lie under the conductivity mass where a band isn't parabolic.", "Spin–orbit coupling on its heavy atoms can change the masses markedly.", "Values are capped at 50 mₑ. A heavier mass is only rough, and the interpolation's noise can make it far too light.", "Coordinates of k are in the reciprocal axes of the conventional cell.", "The remaining notes are on the crystal's structure and ground state.", "r²SCAN leaves the 4f electron of trivalent Ce at the Fermi level, which can make an insulator a metal. A partly filled 4f shell has several states in r²SCAN, and a calculation can end in one that is up to 0.1 eV per atom above the lowest.", "Without spin–orbit coupling, the gap in r²SCAN+rVV10 of a halide of Tl or Pb is typically about 10% too narrow.", "With spin–orbit coupling a gap in r²SCAN+rVV10 is usually too narrow, so it needn't be nearer the real one than the gap without."], "caution": "Some of these results are doubtful; see the notes after them.", "values": {"electron_mass_mₑ": "over 50", "electron_masses_by_direction_mₑ": {"in the ab plane": "over 50", "along c": "over 50"}, "electron_density_of_states_mass_mₑ": 34, "effective_density_of_conduction_states_at_300_K_per_cm3": 5.1e+21, "conduction_bottom_at": "Γ", "distance_to_the_next_conduction_band_eV": 0.0, "hole_mass_mₑ": 16, "hole_masses_by_direction_mₑ": {"in the ab plane": 13, "along c": 26}, "hole_density_of_states_mass_mₑ": 18, "effective_density_of_valence_states_at_300_K_per_cm3": 1.9e+21, "valence_top_at": "near k = (0.48, −0.19, 0.04)", "distance_to_the_next_valence_band_eV": 0.0}, "structure": {"cell": {"a": 8.153, "c": 13.304}, "sites": [["Cs", "2b", 0, 0, 0], ["Tl", "2c", "1/3", "2/3", 0.25], ["Ce", "2d", "2/3", "1/3", 0.25], ["Br", "12i", 0.043, 0.4007, 0.6286]], "relaxed_in": "r²SCAN+rVV10", "starting_structure": "a calculated one from the Alexandria database"}, "ground_state": {"method": "r²SCAN+rVV10", "program": "dft", "energy_above_hull_meV_per_atom": 74, "magnetic_order": "none"}, "notes_on_the_results": {"notes": ["The conduction band comes within 0.02 eV of its bottom at a point near k = (0.48, −0.19, 0.04) too.", "Electrons, whose edge lies at Γ: 44000 mₑ in the ab plane and 36000 along c, with a harmonic mean of 41000. Their band comes within 0.02 eV of that edge at a point near k = (0.48, −0.19, 0.04), where the gap counts as direct. Their density-of-states mass, with all bands and valleys, is 34.5 mₑ. Two bands meet at the edge, to within 5 meV.", "With spin–orbit coupling the conduction bottom is at H, so the electrons' masses may differ from these.", "The conduction band may be cerium's 4f, which r²SCAN misplaces.", "The remaining notes are on the crystal's structure and ground state.", "Its Ce comes out tetravalent, with no moment, which is doubtful in a compound without N, O, F or Cl: in our tests Ce was trivalent in all 30 such compounds that had a gap and a measured structure, though most of their formulas ask for that. So the real crystal, if it exists, may have moments on Ce, and then a narrower gap or none, whatever the method's usual error."], "on_the_method": {"known_error": "We have no test on bands as narrow as its electrons' and holes', whose masses depend strongly on the functional, and whose real carriers often hop as small polarons."}}, "run_times": {"this_property": ["r²SCAN+rVV10 single point with band energies, 4 runs (18 atoms, 18 k-points): from 9 s (bands at 16 k-points) to 73 s (bands at 320 k-points) on 16 vCPUs (Intel Xeon), summing to 3.0 min.", "r²SCAN+rVV10 single point with band energies (18 atoms, 18 k-points, bands at 2 k-points): 21 s on 4 vCPUs (Intel Xeon).", "BoltzTraP2, band interpolation and Boltzmann transport (18 atoms, 19 bands, 63 irreducible k-points): 4 s on 4 vCPUs (AMD EPYC).", "Together these used 50 vCPU-minutes."]}}